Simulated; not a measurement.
{"formula": "Pd5Pt", "space_group": "C2/m", "property": "relaxed structure and formation energy", "method": {"name": "r²SCAN", "program": "dft", "known_error": "On alloys and other crystals with few anions or none in our tests, it missed measured formation enthalpies by 0.05 eV per atom and volumes by 1.5% on average. Its competing phases and elements may have used any of our builds. Put on one zero, their energies agreed within 0.13 meV per atom in nine of ten, but about one magnetic run in fifty ended in another state."}, "notes": ["A learned potential took the relaxation's first steps, and DFT finished it. No distortion of lower symmetry was looked for, except any that an order of spins or orbitals brings, so the crystal may be unstable against one.", "The values with spin–orbit coupling rest on a further run, with no atom moved and the spins started along c. All the others leave it out.", "The hull is built from a list of measured and predicted phases of these elements, in the same method. Most of those were relaxed by a learned potential and then loosely by DFT, which in a few left the potential's cell as it was.", "In our tests the cohesive energies of 22 transition metals missed by 0.4 eV per atom on average, and a compound carries its elements' errors in proportion.", "The states at the Fermi level are averaged over about 0.1 eV.", "A label such as Pd1 counts that element's sites, in the structure's order.", "The formation energy is relative to fcc Pd (ferromagnetic in r²SCAN, unlike the real metal; the moments lower that metal by about 10 meV per Pd atom) and fcc Pt.", "The magnetic orders were compared without spin–orbit coupling, which is strong on Pt, and can change which is lowest."], "caution": "Some of these results are doubtful; see the notes after them.", "structure": {"cell": {"a": 4.797, "b": 8.311, "c": 4.792, "beta": 109.36}, "sites": [["Pd", "2a", 0, 0, 0], ["Pd", "4g", 0, 0.3346, 0], ["Pd", "4h", 0, 0.1671, 0.5], ["Pt", "2d", 0, 0.5, 0.5]], "relaxed_in": "r²SCAN", "before_relaxation": {"source": "a guess, made by putting other elements into another crystal's structure, and relaxing or resizing it with learned potentials", "space_group": "C2/m", "cell": {"a": 4.772, "b": 8.328, "c": 4.772, "beta": 108.98}, "sites": [["Pd", "2a", 0, 0, 0], ["Pd", "4g", 0, 0.3348, 0], ["Pd", "4h", 0, 0.1672, 0.5], ["Pt", "2d", 0, 0.5, 0.5]]}}, "values": {"formation_energy_eV_per_atom": -0.016, "energy_above_hull_meV_per_atom": 2, "cohesive_energy_eV_per_atom": 4.38, "band_gap_eV": 0.0, "states_at_fermi_level_per_eV_per_atom": 1.39, "unenhanced_sommerfeld_coefficient_mJ_per_K2_per_mol_of_atoms": 3.26, "density_g_per_cm3": 13.4, "volume_Å3_per_atom": 15.02, "magnetic_order": "ferromagnetic", "kind_of_order_is_decided_in_this_method": true, "net_moment_μB_per_formula_unit": 2.4, "formation_energy_with_spin_orbit_eV_per_atom": -0.02, "band_gap_with_spin_orbit_eV": 0.0, "states_at_fermi_level_with_spin_orbit_per_eV_per_atom": 1.66, "dimensions_of_bonding": 3, "is_polar": false, "nearest_neighbours_Å": {"Pd–Pd": 2.75, "Pd–Pt": 2.76}, "neighbours": {"Pd1": "10 Pd (4 at 2.76, 4 at 2.77 and 2 at 2.78 Å) and 2 Pt at 2.77 Å [cuboctahedron]", "Pd2": "10 Pd at 2.75 to 2.78 Å and 2 Pt at 2.76 Å [cuboctahedron]", "Pd3": "9 Pd (8 at 2.77 and 1 at 2.78 Å) and 3 Pt at 2.77 Å [cuboctahedron]", "Pt": "12 Pd (4 at 2.76 and 8 at 2.77 Å) [cuboctahedron]"}, "lowest_mixture_of_other_formulas": [{"formula": "Pd7Pt", "space_group": "Fm-3m", "share_of_atoms": 0.667, "formation_energy_eV_per_atom": -0.015, "structure_is_from": "Alexandria"}, {"formula": "Pd3Pt", "space_group": "Cmmm", "share_of_atoms": 0.333, "formation_energy_eV_per_atom": -0.026, "structure_is_by_analogy": true}], "energy_above_that_mixture_meV_per_atom": 2}, "notes_on_the_results": {"notes": ["Another structure of this formula, one from Alexandria in space group Cmmm, lies 2 meV per atom above the crystal, which counts as a tie, and has nearly the same volume.", "The relaxed crystal is itself among the listed phases, one built by analogy with a form of Pd₄PtBi.", "DFT often gives a metal weak moments that the real one lacks, so this one's may not be real.", "Spin–orbit coupling's change in the states at the Fermi level is so large that it may come from a sharp peak in the density of states, and is then unreliable.", "Spin–orbit coupling takes its largest spin moment from 0.51 to 0.35 μB."]}, "run_times": {"relaxation_and_ground_state": ["The learned potential PET-MAD, first guess at the structure, which DFT may not use (6 atoms): 13 s on 4 vCPUs (AMD EPYC).", "r²SCAN single point, 4 runs (6 atoms): from 12 s (5×5×5 k-mesh, spin-polarised) to 28 s (972 k-points) on 4 vCPUs (Intel Xeon), summing to 82 s.", "r²SCAN single point, 26 runs (spin-polarised): from 12 s (12 atoms, 256 k-points, light settings) to 35 s (24 atoms, 128 k-points, light settings) on 16 vCPUs (AMD EPYC), summing to 7.0 min.", "r²SCAN relaxation, 2 runs (6 atoms, 5 steps): 14 s (8×8×8 k-mesh, spin-polarised) and 14 s (972 k-points) on 16 vCPUs (AMD EPYC).", "r²SCAN single point, 7 runs (6 atoms, 8×8×8 k-mesh, spin-polarised, light settings): 55 s to 2.0 min each on 4 vCPUs, summing to 9.1 min.", "r²SCAN single point with band energies (6 atoms, 972 k-points, bands at 654 k-points, spin-polarised): 30 s on 16 vCPUs (AMD EPYC).", "r²SCAN single point with density of states (6 atoms, 6×6×6 k-mesh, 12×12×12 k-mesh for the density of states, spin-polarised): 10 s on 16 vCPUs (AMD EPYC).", "r²SCAN+SOC single point with density of states (6 atoms, 6×6×6 k-mesh, 12×12×12 k-mesh for the density of states): 2.3 min on 16 vCPUs (Intel Xeon).", "Together these used 3.5 vCPU-hours."]}}